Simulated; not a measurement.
{"formula": "PbGdF5", "space_group": "C2/c", "property": "Bader charges", "method": {"name": "r²SCAN, with Bader's analysis of the density", "program": "our DFT code", "known_error": "In our tests on over 100 crystals, our DFT code's and VASP's mean charges of an element differed by 0.01 e in the median, and by about 0.3 e at most, in perchlorates, where our DFT code's match a calculation with all the electrons."}, "notes": ["A Bader charge is not an oxidation state: in a salt it's usually smaller, and in an alloy it also counts how the atoms share the space.", "Our own script averages the atoms' charges, and gives any maximum of the density on a bond between two like atoms of a non-metal or metalloid to those atoms.", "The values leave out spin–orbit coupling.", "The remaining notes are on the crystal's structure and ground state.", "Without spin–orbit coupling, the gap in r²SCAN of a halide of Tl or Pb is typically about 10% too narrow.", "With spin–orbit coupling a gap in r²SCAN is usually too narrow, so it needn't be nearer the real one than the gap without.", "r²SCAN can choose the wrong magnetic order, or give one to a crystal that really has none."], "caution": "The crystal's structure or ground state is in some doubt; see the notes after the results.", "values": {"mean_charges_e": {"Pb": 1.65, "Gd": 2.35, "F": -0.8}, "mean_basin_volumes_Å3": {"Pb": 20.2, "Gd": 13.5, "F": 13.4}}, "structure": {"cell": {"a": 4.341, "b": 15.986, "c": 5.815, "beta": 93.09}, "sites": [["Pb", "4e", 0, 0.1786, 0.25], ["Gd", "4e", 0, 0.4243, 0.25], ["F", "4e", 0, 0.8754, 0.25], ["F", "8f", 0.0074, 0.3088, 0.0021], ["F", "8f", 0.2335, 0.4614, 0.601]], "relaxed_in": "r²SCAN", "starting_structure": "a calculated one, made by putting other elements into a structure from the Materials Project or the Crystallography Open Database and relaxing it with the learned potential PET-OMat"}, "ground_state": {"method": "r²SCAN", "program": "our DFT code", "energy_above_hull_meV_per_atom": 10, "magnetic_order": "ferromagnetic", "kind_of_order_is_decided_in_this_method": false}, "notes_on_the_results": {"notes": ["The remaining notes are on the crystal's structure and ground state.", "The magnetic order is undecided, since the lowest states are too close to rank with confidence.", "The gap depends on the order: in r²SCAN and on the same k-points, another state, with opposed spins and no net moment, has a gap that is 0.06 eV wider."]}, "run_times": {"this_property": ["Our DFT code, r²SCAN single point with Bader charges (14 atoms, 216 k-points, spin-polarised): 55 s on 16 vCPUs (Intel Xeon)."]}}